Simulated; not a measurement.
{"formula": "Li2PbF6", "space_group": "P-31m", "property": "relaxed structure and formation energy", "method": {"name": "r²SCAN", "program": "dft", "known_error": "On oxides and halides in our tests, it missed measured formation enthalpies by 0.07 eV per atom and volumes by 1% on average. Its competing phases and elements may have used any of our builds. Put on one zero, their energies agreed within 0.13 meV per atom in nine of ten, but about one magnetic run in fifty ended in another state."}, "notes": ["A learned potential took the relaxation's first steps, and DFT finished it. No distortion of lower symmetry was looked for, except any that an order of spins or orbitals brings, so the crystal may be unstable against one.", "The values with spin–orbit coupling rest on a further run, with no atom moved. All the others leave it out. In our tests on four compounds of Pb, formation energies lay 0.12 eV per atom below measured enthalpies on average without the coupling, and 0.03 below with it.", "The hull is built from a list of measured and predicted phases of these elements, in the same method. Most of those were relaxed by a learned potential and then loosely by DFT, which in a few left the potential's cell as it was.", "Without spin–orbit coupling, which lowers free atoms of Tl, Pb, Bi and Po, the cohesive energy is too high.", "The formation energy is relative to bcc Li, fcc Pb and F₂ molecules.", "The gap of a halide in r²SCAN is typically 25 to 35% too narrow, by our tests."], "values": {"formation_energy_eV_per_atom": -2.636, "energy_above_hull_meV_per_atom": 0, "cohesive_energy_eV_per_atom": 3.89, "band_gap_eV": 3.91, "gap_is_direct": false, "least_direct_gap_eV": 4.01, "density_g_per_cm3": 5.51, "volume_Å3_per_atom": 11.23, "magnetic_order": "none", "formation_energy_with_spin_orbit_eV_per_atom": -2.603, "band_gap_with_spin_orbit_eV": 3.93, "least_direct_gap_with_spin_orbit_eV": 4.03, "dimensions_of_bonding": 3, "is_polar": false, "nearest_neighbours_Å": {"Li–F": 2.0, "Pb–F": 2.08}, "neighbours": {"Li": "6 F at 2.00 Å [LiF₆ octahedron]", "Pb": "6 F at 2.08 Å [PbF₆ octahedron]", "F": "2 Li at 2.00 Å and 1 Pb at 2.08 Å"}, "shortest_distances_of_other_pairs_Å": {"Li–Li": 2.89, "Li–Pb": 3.71}, "lowest_mixture_of_other_formulas": [{"formula": "LiPbF5", "space_group": "C2/c", "share_of_atoms": 0.778, "formation_energy_eV_per_atom": -2.395, "structure_is_from": "Alexandria"}, {"formula": "LiF", "space_group": "Fm-3m", "share_of_atoms": 0.222, "formation_energy_eV_per_atom": -3.171, "structure_is_from": "the Materials Project"}], "energy_above_that_mixture_meV_per_atom": -69}, "structure": {"cell": {"a": 5, "c": 4.667}, "sites": [["Li", "2c", "1/3", "2/3", 0], ["Pb", "1b", 0, 0, 0.5], ["F", "6k", 0.338, 0, 0.2392]], "relaxed_in": "r²SCAN", "before_relaxation": {"source": "a calculated one, made by putting other elements into a structure from the Materials Project or the Crystallography Open Database and relaxing it with the learned potential PET-OMat", "space_group": "P-31m", "cell": {"a": 5.122, "c": 4.735}, "sites": [["Li", "2c", "1/3", "2/3", 0], ["Pb", "1b", 0, 0, 0.5], ["F", "6k", 0.3353, 0, 0.2388]]}}, "notes_on_the_results": {"notes": ["Through its 6 F, Li shares edges with 3 Li, and corners with 6 Pb. Through its 6 F, Pb shares corners with 12 Li.", "Learned potentials relaxed some other structures of this formula and put them higher, and DFT didn't calculate them, so one may still be lower. The nearest are in space groups P4_2/mnm and P321, and are estimated to lie about 20 and 45 meV per atom higher.", "The relaxed crystal is itself among the listed phases, one built by analogy with a form of Li₂SnF₆.", "No moments survive from a start with parallel spins.", "The band gap is indirect, from M to Γ. The least direct gap lies at Γ."]}, "run_times": {"relaxation_and_ground_state": ["r²SCAN single point, 3 runs (9 atoms): from 2 s (80 k-points) to 8 s (8×8×8 k-mesh) on 4 vCPUs, summing to 16 s.", "r²SCAN relaxation (9 atoms, 96 k-points, 6 steps): 8 s on 4 vCPUs (Intel Xeon).", "r²SCAN single point with band energies, 2 runs (9 atoms, 96 k-points): 2 s (bands at 9 k-points) and 3 s (bands at 81 k-points) on 4 vCPUs (AMD EPYC).", "r²SCAN+SOC single point with band energies (9 atoms, 80 k-points, bands at 10 k-points): 12 s on 4 vCPUs (Intel Xeon).", "Together these used 2.7 vCPU-minutes."]}}